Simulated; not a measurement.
{"formula": "EuCu", "space_group": "Pnma", "property": "surface energy and work function", "of": {"face": "(0 0 1)", "termination": "Eu, with Cu at 0.13 Å beneath it as cut"}, "method": {"name": "r²SCAN on a slab", "program": "dft", "known_error": "In our r²SCAN tests on four faces of Fe and Ni, work functions were 0.25 to 1.0 eV too low, and Fe's mean surface energy matched measurement; other magnets' are untested."}, "notes": ["The slab was started in the crystal's magnetic order, and no other was tried at the face.", "The surface stress is rough: in our test on one face of a metal, it went from 0.8 to 1.9 N/m with the mesh and the thickness.", "The moments are sizes, for each element's outermost atoms, however deep those lie. Each is within a sphere whose radius is about 0.4 of its atom's shortest bond, so a change in that bond at the face changes the value by that alone.", "The cut breaks 23.7 Eu–Cu (3.04 to 3.28 Å) and 11.8 Eu–Eu (3.81 Å) bonds per nm², for the two new faces together.", "The slab is bare and stoichiometric. A learned potential (PET-OMat) chose its cut and starting positions, from which r²SCAN relaxed it. A reconstruction may have been missed, and no other thickness was tried.", "The remaining notes are on the crystal's structure and ground state.", "r²SCAN puts Eu's filled 4f levels too high, which narrows the gap of a compound of divalent Eu or closes it, and its volume can be 5% too small.", "r²SCAN can choose the wrong magnetic order in a metal."], "structure": {"cell": {"a": 7.844, "b": 4.307, "c": 5.871}, "sites": [["Eu", "4c", 0.1783, 0.25, 0.1222], ["Cu", "4c", 0.0293, 0.25, 0.5995]], "relaxed_in": "r²SCAN", "starting_structure": "a calculated one from the Materials Project", "slab": {"atoms": 16, "thickness_A": 11.7, "surface_cell": {"a": 4.31, "b": 7.84, "gamma": 90.0}}}, "values": {"surface_energy_J_per_m2": 0.81, "work_function_eV": 2.71, "tensile_surface_stress_averaged_over_directions_N_per_m": 0.2, "outer_atoms_move_out_from_slab_middle_A": {"Eu": 0.07}, "moment_within_spheres_of_topmost_atoms_μB": {"Eu": 6.93}, "their_moment_within_spheres_in_the_crystal_μB": {"Eu": 6.86}}, "ground_state": {"method": "r²SCAN", "program": "dft", "energy_above_hull_meV_per_atom": 0, "magnetic_order": "ferromagnetic"}, "notes_on_the_results": {"notes": ["Another cut of this face gives 0.81 J/m²."]}, "run_times": {"this_property": ["The learned potential PET-OMat, first guess at the structure, which DFT may not use (8 atoms): 7 s on 4 vCPUs (AMD EPYC).", "The learned potential PET-OMat, screening and relaxations of candidate slabs, 3 runs (at most 96 atoms): from 39 s (1 face) to 2.5 min (14 faces) on 16 vCPUs (AMD EPYC), summing to 3.8 min.", "r²SCAN relaxation in a fixed cell, 4 runs (spin-polarised, cell with vacuum, 4 steps): from 46 s (16 atoms, 45 k-points) to 1.8 min (24 atoms, 36 k-points) on 16 vCPUs (AMD EPYC), summing to 4.7 min.", "r²SCAN single point, 7 runs (spin-polarised): from 39 s (8 atoms, 1,092 k-points) to 2.0 min (24 atoms, 78 k-points, cell with vacuum) on 16 vCPUs, summing to 8.7 min.", "Together these used 4.6 vCPU-hours.", "These runs were for 4 cuts of its faces together."]}}